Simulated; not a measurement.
{"formula": "Ba2SiS4", "space_group": "P2_1/m", "property": "effective masses", "method": {"name": "r²SCAN+rVV10 without spin–orbit coupling or phonons, as the bare bands' conductivity masses, averaged over each edge's carriers at 300 K", "program": "The DFT code and BoltzTraP2 26.3.1", "known_error": "In our tests against HSE06 with spin–orbit coupling, r²SCAN's mean masses were 8% off for the electrons of 12 semiconductors and 13% off for the holes of nine, which were mostly too light."}, "notes": ["A carrier's mass is the harmonic mean over directions.", "The distance to the next band is the least at one k-point, among the states within 0.1 eV of the edge.", "Coordinates of k are in the reciprocal axes of the conventional cell.", "The remaining notes are on the crystal's structure and ground state.", "The gap in r²SCAN+rVV10 is typically 20 to 30% too narrow, by our tests."], "values": {"electron_mass_mₑ": 1.0, "electron_masses_by_direction_mₑ": {"at 2° from the normal to the ab plane": 0.76, "along b": 1.2, "at 2° from a": 1.3}, "electron_density_of_states_mass_mₑ": 1.5, "effective_density_of_conduction_states_at_300_K_per_cm3": 4.8e+19, "conduction_bottom_at": "near k = (0.28, 0, 0.11)", "distance_to_the_next_conduction_band_eV": 0.11, "hole_mass_mₑ": 0.92, "hole_masses_by_direction_mₑ": {"along b": 0.33, "along c": 4.9, "normal to the bc plane": 45}, "hole_density_of_states_mass_mₑ": 3.0, "effective_density_of_valence_states_at_300_K_per_cm3": 1.3e+20, "valence_top_at": "Γ", "distance_to_the_next_valence_band_eV": 0.0}, "structure": {"cell": {"a": 6.594, "b": 6.724, "c": 8.898, "beta": 109.3}, "sites": [["Ba", "2e", 0.2066, 0.25, 0.0381], ["Ba", "2e", 0.3025, 0.25, 0.5825], ["Si", "2e", 0.8028, 0.25, 0.2172], ["S", "2e", 0.59, 0.25, 0.3522], ["S", "2e", 0.6514, 0.25, 0.9636], ["S", "4f", -0.007, 0.4993, 0.722]], "relaxed_in": "r²SCAN+rVV10", "starting_structure": "a calculated one from the Alexandria database"}, "ground_state": {"method": "r²SCAN+rVV10", "program": "dft", "energy_above_hull_meV_per_atom": 0, "magnetic_order": "none"}, "run_times": {"this_property": ["r²SCAN+rVV10 single point with band energies, 6 runs (14 atoms, 24 k-points): from 11 s (bands at 48 k-points) to 22 s (bands at 320 k-points) on 16 vCPUs (AMD EPYC), summing to 99 s.", "r²SCAN+rVV10 single point with band energies (14 atoms, 24 k-points, bands at 1 k-point): 8 s on 4 vCPUs (AMD EPYC).", "BoltzTraP2, band interpolation and Boltzmann transport (14 atoms, 8 bands, 757 irreducible k-points): 30 s on 4 vCPUs (Intel Xeon).", "Together these used 29 vCPU-minutes."]}}